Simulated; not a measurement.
{"formula": "Ca3Pd2Ag3", "space_group": "P-62m", "property": "relaxed structure and formation energy", "method": {"name": "r²SCAN", "program": "dft", "known_error": "On alloys and other crystals with few anions or none in our tests, it missed measured formation enthalpies by 0.05 eV per atom and volumes by 1.5% on average. Its competing phases and elements may have used any of our builds. Put on one zero, their energies agreed within 0.13 meV per atom in nine of ten, but about one magnetic run in fifty ended in another state."}, "notes": ["A learned potential took the relaxation's first steps, and DFT finished it. No distortion of lower symmetry was looked for, except any that an order of spins or orbitals brings, so the crystal may be unstable against one.", "The hull is built from a list of measured and predicted phases of these elements, in the same method. Most of those were relaxed by a learned potential and then loosely by DFT, which in a few left the potential's cell as it was.", "In our tests the cohesive energies of 22 transition metals missed by 0.4 eV per atom on average, and a compound carries its elements' errors in proportion.", "The states at the Fermi level are averaged over about 0.1 eV.", "The formation energy is relative to fcc Ca, fcc Pd (ferromagnetic in r²SCAN, unlike the real metal; the moments lower that metal by about 10 meV per Pd atom) and fcc Ag.", "Our list of phases has no other structure of this formula, so none was compared."], "structure": {"cell": {"a": 7.159, "c": 4.018}, "sites": [["Ca", "3f", 0.3946, 0, 0], ["Pd", "2d", "1/3", "2/3", 0.5], ["Ag", "3g", 0.7672, 0, 0.5]], "relaxed_in": "r²SCAN", "before_relaxation": {"source": "a calculated one from the Alexandria database", "space_group": "P-62m", "cell": {"a": 7.296, "c": 3.968}, "sites": [["Ca", "3f", 0.397, 0, 0], ["Pd", "2d", "1/3", "2/3", 0.5], ["Ag", "3g", 0.7677, 0, 0.5]]}}, "values": {"formation_energy_eV_per_atom": -0.459, "energy_above_hull_meV_per_atom": 26, "cohesive_energy_eV_per_atom": 3.34, "band_gap_eV": 0.0, "states_at_fermi_level_per_eV_per_atom": 0.37, "unenhanced_sommerfeld_coefficient_mJ_per_K2_per_mol_of_atoms": 0.87, "density_g_per_cm3": 6.11, "volume_Å3_per_atom": 22.29, "magnetic_order": "none", "dimensions_of_bonding": 3, "is_polar": false, "nearest_neighbours_Å": {"Pd–Ag": 2.82, "Ca–Pd": 2.98}, "neighbours": {"Ca": "4 Pd at 2.98 Å and 6 Ag (4 at 3.18 and 2 at 3.34 Å)", "Pd": "3 Ag at 2.82 Å and 6 Ca at 2.98 Å", "Ag": "2 Pd at 2.82 Å, 2 Ag at 2.89 Å and 6 Ca (4 at 3.18 and 2 at 3.34 Å)"}, "shortest_distances_of_other_pairs_Å": {"Ca–Ca": 3.81}, "lowest_mixture_of_other_formulas": [{"formula": "Ca2Pd2Ag", "space_group": "Immm", "share_of_atoms": 0.625, "formation_energy_eV_per_atom": -0.609, "structure_is_from": "the Materials Project"}, {"formula": "CaAg2", "space_group": "Imma", "share_of_atoms": 0.375, "formation_energy_eV_per_atom": -0.28, "structure_is_from": "the Materials Project"}], "energy_above_that_mixture_meV_per_atom": 26}, "notes_on_the_results": {"notes": ["No lower state came from starting with parallel or opposed spins."]}, "run_times": {"relaxation_and_ground_state": ["The learned potential PET-MAD, first guess at the structure, which DFT may not use (8 atoms): 9 s on 4 vCPUs (Intel Xeon).", "r²SCAN single point, 11 runs: from 10 s (8 atoms, 225 k-points, light settings) to 43 s (16 atoms, 5×5×5 k-mesh, spin-polarised, light settings) on 4 vCPUs (AMD EPYC), summing to 3.5 min.", "r²SCAN single point (16 atoms, 162 k-points, spin-polarised, light settings): 20 s on 16 vCPUs (AMD EPYC).", "r²SCAN relaxation (8 atoms, 243 k-points, 5 steps): 41 s on 4 vCPUs (AMD EPYC).", "r²SCAN relaxation (8 atoms, 637 k-points, 5 steps): 16 s on 16 vCPUs (AMD EPYC).", "r²SCAN single point with band energies (8 atoms, 360 k-points, bands at 120 k-points): 31 s on 4 vCPUs (AMD EPYC).", "Together these used 29 vCPU-minutes."]}}